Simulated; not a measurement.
{"formula": "RhAuBi6", "space_group": "R-3", "property": "electric field gradients and quadrupole couplings", "method": {"name": "r²SCAN+rVV10", "program": "dft", "known_error": "These runs use's own PAW data, which differ from the ground state's."}, "notes": ["Spin–orbit coupling is left out, which can move the gradients at and beside Au and Bi. In our tests it moved some heavy elements' by next to nothing, and Bi's in Bi₂Se₃ by over half."], "caution": "Some of these results are doubtful; see the notes after them.", "values": {"sites": {"Rh": {"Vzz_1e21_V_per_m2": -2.17, "asymmetry": 0.0}, "Au": {"Vzz_1e21_V_per_m2": 11.1, "asymmetry": 0.0, "isotope": "197Au", "quadrupole_coupling_size_MHz": 147, "highest_NQR_line_MHz": 73.6}, "Bi": {"Vzz_1e21_V_per_m2": -31.8, "asymmetry": 0.77, "Vzz_axis": "towards a neighbouring Rh", "isotope": "209Bi", "quadrupole_coupling_size_MHz": 325, "highest_NQR_line_MHz": 51.4}}}, "structure": {"cell": {"a": 6.779, "c": 16.875}, "sites": [["Rh", "3a", 0, 0, 0], ["Au", "3b", 0, 0, 0.5], ["Bi", "18f", 0.0333, 0.3073, 0.7549]], "relaxed_in": "r²SCAN+rVV10", "starting_structure": "a calculated one from the Alexandria database"}, "ground_state": {"method": "r²SCAN+rVV10", "program": "dft", "energy_above_hull_meV_per_atom": 81, "magnetic_order": "none"}, "notes_on_the_results": {"notes": ["The gradients are for atoms at rest. Vzz is the tensor's principal value of largest size. A coupling is the size of eQVzz/h, for the isotope's tabulated quadrupole moment Q (Stone, IAEA, INDC(NDS)-0833, 2021, and for Bi arXiv:2503.19488).", "By Löwdin's projections in the DFT code, Bi's p orbital along the axis of Vzz holds 1.10 electrons, and the two across it 1.01 each on average. These counts move charge from anions to cations, so they compare only between sites with like neighbours, and to about 0.03 electron. In our tests an imbalance of under 0.2 electron followed the gradient poorly.", "The gradient at Au is less sure than the known error says. Those of linear gold(I) were 11 to 38% too small, and those of square-planar gold(III) up to 1.9 mm/s off, most of all where the measured one is near zero.", "At Rh and Au, a coarser mesh of k-points may change the gradient by up to a quarter, or by 0.04 × 10²¹ V/m² where it is small."]}, "run_times": {"this_property": ["r²SCAN+rVV10 single point with electric field gradients (8 atoms, 12×12×12 k-mesh): 31 s on 16 vCPUs (Intel Xeon).", "r²SCAN+rVV10 single point with electric field gradients on a coarser k-mesh as a check (8 atoms, 10×10×10 k-mesh): 2.6 min on 4 vCPUs (Intel Xeon).", "r²SCAN+rVV10 single point (8 atoms, 432 k-points): 16 s on 16 vCPUs (Intel Xeon).", "Together these used 23 vCPU-minutes."]}}